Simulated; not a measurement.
{"formula": "Ga2SnSe4", "space_group": "Cccm", "property": "Bader charges", "method": {"name": "r²SCAN+rVV10, with Bader's analysis of the density", "program": "our DFT code", "known_error": "In our tests on over 100 crystals, our DFT code's and VASP's mean charges of an element differed by 0.01 e in the median, and by about 0.3 e at most, in perchlorates, where our DFT code's match a calculation with all the electrons."}, "notes": ["A Bader charge is not an oxidation state: in a salt it's usually smaller, and in an alloy it also counts how the atoms share the space.", "Our own script averages the atoms' charges, and gives any maximum of the density on a bond between two like atoms of a non-metal or metalloid to those atoms.", "The values leave out spin–orbit coupling.", "The remaining notes are on the crystal's structure and ground state.", "The gap in r²SCAN+rVV10 is typically 20 to 30% too narrow, by our tests."], "values": {"mean_charges_e": {"Ga": 1.07, "Sn": 1.04, "Se": -0.8}, "mean_basin_volumes_Å3": {"Ga": 13.6, "Sn": 24.4, "Se": 31.1}}, "structure": {"cell": {"a": 6.26, "b": 10.628, "c": 10.673}, "sites": [["Ga", "8l", 0.0017, 0.2622, 0], ["Sn", "4a", 0, 0, 0.25], ["Se", "8k", 0.25, 0.25, 0.1736], ["Se", "8l", 0.2325, 0.9227, 0]], "relaxed_in": "r²SCAN+rVV10", "starting_structure": "a calculated one from the Alexandria database"}, "ground_state": {"method": "r²SCAN+rVV10", "program": "our DFT code", "energy_above_hull_meV_per_atom": 38, "magnetic_order": "none"}, "run_times": {"this_property": ["Our DFT code, r²SCAN+rVV10 single point with Bader charges (14 atoms, 108 k-points): 41 s on 4 vCPUs (AMD EPYC)."]}}